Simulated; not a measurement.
{"fragment": "SiHBr2", "formula": "SiHBr2", "face": "Mo₅Si₃(110)", "about": "Part of a network of reactions for the thermal atomic layer deposition of Mo5Si3 on itself. The slab was cut from the crystal at rev-vdW-DF2's lattice (a = 9.661, c = 4.905 Å), and is 6.8 Å thick, with its lowest 39% of atoms held and Si outermost. In rev-vdW-DF2 it had the lowest surface energy of 18 endings of 3 low-index faces that aren't polar, each in its smallest cell, at chemical potentials midway between those of the film's equilibria with its two neighbouring solids. In rev-vdW-DF2's tests of this slab with Cl, CO and an adatom, a finer k-mesh than the energies' moved an energy of adsorption by up to 0.01 eV (0.7%), a wider cell (where the site was the same) by 0.010 eV (0.5%), and more held layers by 0.11 eV (5.8%), where the percentages are of those energies' mean size.", "method": "Plane-wave PAW DFT. rev-vdW-DF2 made the structures and vibrations, from starts that learned potentials proposed, and r²SCAN+rVV10, optB88-vdW and RPBE are single points on those structures. optB88-vdW is close kin to rev-vdW-DF2, so their agreement shows little, and RPBE has no dispersion, so it binds large fragments too weakly. A star marks what is adsorbed. Each fragment is alone in its cell on a clean face, where a film that grows is crowded and rough. Energies are electronic, with no zero-point energy unless they say so. The slab is Mo30Si24, with its lowest 21 atoms held, in a cell of 1.01 nm² by 22.5 Å, with a dipole correction. Its k-mesh is 2×2 shifted for structures and 3×3 for energies, which are extrapolated from a Gaussian smearing of 0.2 eV. Each energy had a search for lower electronic states. rev-vdW-DF2's also tested for a magnet, and the other methods have spin only where it found one. Free molecules and solids were relaxed in rev-vdW-DF2 too, in cells and meshes of their own, and each method has one cutoff for them and the slab. Atoms count as bonded within 1.22 times the sum of their covalent radii plus 0.1 Å, and hollows of different stacking aren't told apart. Wavenumbers are with the slab held still, so by the reduced mass the stretch of a bond to one of its atoms is too low, by up to about half where that atom is much the lighter.", "search": "The learned potential PET-MAD relaxed 112 starts, which were made by docking it at random sites. It then tried 64 changes to the lowest. Another learned potential relaxed 144 more starts. DFT relaxed 2 of the proposed structures.", "known_errors": ["Against 9 binding energies of H, O and small molecules on Ru, Rh and Ir, derived from measurements, the mean absolute error was 0.33 eV (29% of the mean size) in rev-vdW-DF2, 0.49 (43%) in r²SCAN+rVV10, 0.33 (29%) in optB88-vdW and 0.29 (25%) in RPBE. In rev-vdW-DF2, all of them were too strong. RPBE's error is mostly that of NH₃ and two alkanes, which it binds too weakly or not at all. In rev-vdW-DF2, 7 differences between them of over 0.2 eV (0.61 on average) were 25% off, and 100% had the right sign. So rev-vdW-DF2 missed our pass mark (0.2 eV and 25%, with differences under 50% off and 85% right in sign). Trends between faces are barely tested. No measured case had a halogen, a precursor or a large ligand, or was on Mo or a compound.", "A random 75 early fragments were searched again, about three times as hard and from another seed. In rev-vdW-DF2 that found a state over 0.1 eV lower (3% of a mean formation energy) in 6 of them, by at most 0.8 eV. The larger ones among them had had about 50 to 65 starts on PET-MAD, where later ones have 112."], "first_starts_that_became_something_else_on_PET-MAD": {"SiHBr* + Br*": 10, "SiBr2* + H*": 10, "SiH* + 2 Br*": 5, "SiBr* + Br* + H*": 3}, "formation_energy_eV": {"reaction": "2 HBr(g) + SiH4(g) → SiHBr2* + 2.5 H2(g)", "rev-vdW-DF2": -3.26, "r²SCAN+rVV10": -3.38, "optB88-vdW": -3.28, "RPBE": -2.24, "range": "1.14 eV, 37% of their mean size (0.12 eV without RPBE)", "signs": "agree"}, "in_rev-vdW-DF2": {"bonded": "Si to 2 Mo; H to 1 Mo", "bonds_to_the_slab_Å": {"Si2–Mo(s)": [2.43, 2.69], "H3–Mo(s)": [1.82]}, "own_bonds_Å": {"Br1–Si2": 2.27, "Si2–H3": 1.64, "Si2–Br4": 2.27}, "bader_charge_e": -0.36, "bader_charges_e": {"Br1": -0.64, "Si2": 1.48, "H3": -0.55, "Br4": -0.64}, "work_function_eV": {"clean": 4.92, "with_it": 5.26}, "d_band_centre_of_the_bonded_atoms_when_clean_eV": -0.32, "largest_move_of_a_slab_atom_Å": 0.21, "wavenumbers_cm-1": "23 37 44 80 86 156 250 393 434 489 1394 1494", "poses_and_their_eV_above_it_on_the_structures_mesh": [["Si to 2 Mo; H to 1 Mo", 0.0], ["Si to 1 Mo and 1 Si; Br to 1 Mo", 0.55]], "structure_Å": "Br1 0.00 0.00 2.67; Si2 -1.31 1.22 1.28; H3 -2.41 0.03 1.01; Br4 -2.62 2.43 2.67; Mo(s) -0.56 2.03 -0.89; Mo(s) -2.46 -0.02 -0.81"}, "run_times": ["a search for a fragment's poses with the learned potential PET-MAD (58 atoms): 415 s on 16 vCPUs (Intel Xeon).", "relaxations with a learned potential, and not DFT (58 atoms): 17 s on one shared H100.", "rev-vdW-DF2 relaxation of a slab, 3 runs (54 to 58 atoms): 20 to 85 s each on 16 vCPUs (AMD EPYC, Intel Xeon).", "rev-vdW-DF2 single point on a slab, with a search for lower electronic states, 3 runs (54 to 58 atoms): 14 to 392 s each on 16 vCPUs (AMD EPYC, Intel Xeon).", "r²SCAN+rVV10 single point on a slab, with a search for lower electronic states, 2 runs (54 to 58 atoms): 105 to 148 s each on 16 vCPUs (Intel Xeon).", "optB88-vdW single point on a slab, with a search for lower electronic states, 2 runs (54 to 58 atoms): 19 to 51 s each on 16 vCPUs (AMD EPYC, Intel Xeon).", "RPBE single point on a slab, with a search for lower electronic states, 2 runs (54 to 58 atoms): 16 to 21 s each on 16 vCPUs (AMD EPYC).", "rev-vdW-DF2 force constants of an adsorbate by finite differences in the DFT code (58 atoms): 158 s on 16 vCPUs (AMD EPYC)."]}